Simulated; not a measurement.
{"material": "Hf0.5Zr0.5O2 with uncompensated vacancies on 1.56% of the O sites, as a (001) film at -2% biaxial strain", "wanted": "its permittivity, stiffness and piezoelectric constants", "series": ["Hf0.5Zr0.5O2 with n uncompensated anion vacancies, in a cell of 32 formula units, as a (001) film at -2% strain: the number n changes", "Hf0.5Zr0.5O2 with 1 uncompensated anion vacancy, in a cell of 32 formula units, as a (001) film: the strain changes", "Fluorite oxides with 1 uncompensated anion vacancy, in a cell of 32 formula units, as a (001) film at -2% strain: the host changes"], "method": "Plane-wave PAW DFT in our DFT code, at 0 K, in a neutral periodic cell of 32 formula units, Hf16Zr16O63, with a smooth cutoff centred at 570 eV (510 in HSE06). Structures were searched with the learned potential PET-MAD, and relaxed on the forces of r²SCAN+rVV10. The cations are in one fixed quasi-random arrangement. Vacancies and guest anions are on the lowest sites that a search of each stress-free phase found. The search for the tetragonal phase leans against forms in which Hf and Zr lose their eighth bond, so such a form can lie lower. The film is a bulk cell with no surfaces, whose plane is held at this strain from the same composition's stress-free polar phase (positive is tensile). It can stretch and shear out of that plane. The other phases are clamped to that plane, each in the lowest of the orientations that fit it best. One that wasn't found may last in an orientation that fits less well. Values in r²SCAN, PBEsol and LDA are each relaxed again in that functional, on its own lattice. Gaps are between the last filled and the first empty level on four k-points that include Γ, after a search for lower electronic states, and HSE06's are on the r²SCAN+rVV10 structures. Optical permittivities and Born charges are by perturbation theory, on k-points that our DFT code refines. The ions' harmonic response, the stiffness and the Berry phases are by finite differences on the k-point (¼, ¼, ¼).", "definitions": "Permittivities are relative and at fixed strain, stiffnesses are at fixed field, and piezoelectric constants are the proper ones. All are those of one domain, with no part from moving walls, hopping defects or a change of phase. Axes 1, 2 and 3 are x, y and z, which lie along or near each cell's a, b and c. In the polar phase a is the long axis, and c points along the polarisation as counted from the fluorite structure. The tetragonal phase has a cell like the fluorite's, and its fourfold axis is that of its largest shift, which is usually a. d33f is along the normal of the film, with the plane across it clamped. A mean is a third of the trace. Stiffnesses are the slopes of the stress in the strained state, and C13 is that of σ3. The effective polar frequency is that at which one vibration with all the Born charges' strength would give the ions' part of the permittivity. The shifts are means along axis 3, for a field or a strain along it, and linearity is tested only there. Coordinations are Hoppe's effective ones.", "known_errors": ["Mean errors of r²SCAN+rVV10 against measurements at room temperature, with marks that were set beforehand: monoclinic and polar fluorites' static permittivity, 17% on 4 values (mark 25%); bulk yttria-stabilised zirconia's static permittivity, 21% on 4 values (mark 20%) and 44% on 1 change with doping, which misses; doped tetragonal and cubic films' static permittivity, 41% on 6 values (mark 25%), which misses; yttria-stabilised zirconia's optical permittivity, 9% on 1 value (mark 10%).", "For HfO2 and its alloys alone, the sizes were off by these amounts: static permittivity −31 to +145% (8 values).", "For ZrO2 and its alloys alone, the sizes were off by these amounts: static permittivity −11 to +27% (6 values); optical permittivity +9% (1 value).", "Laboratories differ by up to about half on these permittivities. Stiffnesses, piezoelectric constants, strained films and uncompensated vacancies weren't checked against measurements.", "Against denser k-meshes, in one or two doped cells, the semilocal permittivities, stiffnesses and e33 moved by 0.2% at most, and the shears' e by under 2%, but the one k-point splits tetragonal HfO2's two equal principal values by up to 6%.", "In 16 polar cells VASP, along our DFT code's patterns of shifts, differed on average by 2.9% in the ions' part of ε33, 3.7% in e33 and 0.6% in C33.", "In 3 doped hafnias, the standard deviation between two or three quasi-random arrangements was 0 to 2% in the monoclinic phase's mean static permittivity, 1 to 5% in the polar one's, 18 to 39% in the tetragonal one's and 7 to 43% in e33.", "In 5 doped zirconias, the standard deviation between two or three quasi-random arrangements was 0 to 1% in the monoclinic phase's mean static permittivity, 1 to 10% in the polar one's, 2 to 7% in the tetragonal one's and 3 to 32% in e33."], "doubts": ["Some of these results are doubtful; see the notes after them."], "phases": {"polar orthorhombic (Pca2₁)": {"mean_static_permittivity": {"r²SCAN+rVV10": 21.5, "r²SCAN": 22.0, "PBEsol": 22.7, "LDA": 21.6}, "static_permittivity_normal_to_the_film": {"r²SCAN+rVV10": 23.1, "r²SCAN": 23.6, "PBEsol": 23.8, "LDA": 22.6}, "static_permittivity_11_22_33": {"r²SCAN+rVV10": [18.9, 22.5, 23.1], "r²SCAN": [19.3, 23.1, 23.6], "PBEsol": [20.0, 24.2, 23.8], "LDA": [19.0, 23.1, 22.6]}, "mean_optical_permittivity": {"r²SCAN+rVV10": 5.09, "r²SCAN": 5.07, "PBEsol": 5.56, "LDA": 5.57}, "e33_C_per_m2": {"r²SCAN+rVV10": -1.1, "r²SCAN": -0.89, "PBEsol": -1.02, "LDA": -1.26}, "e31_C_per_m2": {"r²SCAN+rVV10": -0.87, "r²SCAN": -0.97, "PBEsol": -0.82, "LDA": -0.68}, "e32_C_per_m2": {"r²SCAN+rVV10": -1.7, "r²SCAN": -1.64, "PBEsol": -1.61, "LDA": -1.6}, "e15_C_per_m2": {"r²SCAN+rVV10": -0.04, "r²SCAN": -0.06, "PBEsol": -0.03, "LDA": 0.01}, "e24_C_per_m2": {"r²SCAN+rVV10": 0.81, "r²SCAN": 0.82, "PBEsol": 0.86, "LDA": 0.89}, "d33f_pm_per_V": {"r²SCAN+rVV10": -2.7, "r²SCAN": -2.18, "PBEsol": -2.6, "LDA": -3.11}, "C11_C22_C33_GPa": {"r²SCAN+rVV10": [457, 403, 407], "r²SCAN": [446, 405, 411], "PBEsol": [439, 387, 392], "LDA": [467, 404, 406]}, "C23_C13_C12_GPa": {"r²SCAN+rVV10": [147, 142, 203], "r²SCAN": [147, 136, 195], "PBEsol": [144, 141, 197], "LDA": [152, 155, 215]}, "C44_C55_C66_GPa": {"r²SCAN+rVV10": [96, 106, 153], "r²SCAN": [95, 101, 149], "PBEsol": [89, 99, 145], "LDA": [93, 107, 154]}, "gap_eV": {"r²SCAN+rVV10": 1.84, "r²SCAN": 1.82, "PBEsol": 1.48, "LDA": 1.44, "HSE06": 2.49}, "lattice_constants_A": {"r²SCAN+rVV10": [5.144, 4.939, 5.124], "r²SCAN": [5.158, 4.951, 5.138], "PBEsol": [5.136, 4.934, 5.119], "LDA": [5.093, 4.897, 5.079]}, "what_explains_them_in_r²SCAN+rVV10": {"angles_deg": [89.9, 90.1, 90.0], "volume_per_cation_site_A3": 32.55, "density_g_per_cm3": 8.487, "by_element": {"Hf": {"coordination": 6.8, "bond_A": 2.117, "bader_charge_e": 2.72, "mean_born_charge_e": 5.29, "shift_against_O_pm_per_MV_per_cm": 0.69, "shift_against_O_pm_per_percent_of_strain": -0.89}, "Zr": {"coordination": 6.5, "bond_A": 2.126, "bader_charge_e": 2.61, "mean_born_charge_e": 5.22, "shift_against_O_pm_per_MV_per_cm": 0.76, "shift_against_O_pm_per_percent_of_strain": -0.97}, "O": {"coordination": 3.4, "bond_A": 2.119, "bader_charge_e": -1.35, "mean_born_charge_e": -2.67}}, "mean_stress_in_the_plane_GPa": -10.1, "anions'_mean_polar_shift_A": 0.309, "vacancies'_and_guest_anions'_sites": [{"what": "anion vacancy", "bonded_sites": ["Zr", "Zr", "Zr", "Zr"]}], "effective_polar_frequency_per_cm": 330, "ions'_part_of_the_permittivity_33": {"linear": 18.1, "between fields of ±1 MV/cm": 18.1}, "with_the_ions_clamped": {"e33_C_per_m2": 0.69, "C33_GPa": 446}, "ions'_part_of_e33_C_per_m2": {"linear": -1.78, "between strains of ±0.5%": -1.79}}}, "tetragonal (P4₂/nmc)": {"orientation": "It has its fourfold axis along the film's normal.", "mean_static_permittivity": {"r²SCAN+rVV10": 58.2, "r²SCAN": 74.6, "PBEsol": 62.5, "LDA": 46.3}, "static_permittivity_normal_to_the_film": {"r²SCAN+rVV10": 17.5, "r²SCAN": 17.5, "PBEsol": 18.7, "LDA": 19.0}, "static_permittivity's_principal_values": {"r²SCAN+rVV10": [17.5, 66.8, 90.4], "r²SCAN": [17.5, 85.1, 121.3], "PBEsol": [18.7, 70.7, 98.1], "LDA": [19.0, 52.6, 67.3]}, "mean_optical_permittivity": {"r²SCAN+rVV10": 5.12, "r²SCAN": 5.09, "PBEsol": 5.61, "LDA": 5.66}, "gap_eV": {"r²SCAN+rVV10": 1.63, "r²SCAN": 1.65, "PBEsol": 1.3, "LDA": 1.22, "HSE06": 2.29}, "lattice_constants_A": {"r²SCAN+rVV10": [5.144, 4.939, 5.201], "r²SCAN": [5.158, 4.951, 5.226], "PBEsol": [5.136, 4.934, 5.185], "LDA": [5.093, 4.897, 5.12]}, "share_of_Hf_and_Zr_with_eight_bonds_of_those_that_vacancies_allow": {"r²SCAN+rVV10": 1.0, "r²SCAN": 1.0, "PBEsol": 1.0, "LDA": 1.0}, "what_explains_them_in_r²SCAN+rVV10": {"volume_per_cation_site_A3": 33.04, "density_g_per_cm3": 8.362, "by_element": {"Hf": {"coordination": 6.5, "bond_A": 2.133, "bader_charge_e": 2.74, "mean_born_charge_e": 5.36, "shift_against_O_pm_per_MV_per_cm": 0.51}, "Zr": {"coordination": 6.5, "bond_A": 2.148, "bader_charge_e": 2.62, "mean_born_charge_e": 5.28, "shift_against_O_pm_per_MV_per_cm": 0.45}, "O": {"coordination": 3.3, "bond_A": 2.14, "bader_charge_e": -1.36, "mean_born_charge_e": -2.7}}, "mean_stress_in_the_plane_GPa": -2.4, "anions'_mean_tetragonal_shift_along_a_b_c_A": [0.01, 0.0, 0.27], "vacancies'_and_guest_anions'_sites": [{"what": "anion vacancy", "bonded_sites": ["Zr", "Zr", "Zr", "Zr"]}], "effective_polar_frequency_per_cm": 182, "ions'_part_of_the_permittivity_33": {"linear": 12.7, "between fields of ±1 MV/cm": 12.8}}}, "monoclinic (P2₁/c)": {"orientation": "It has its long axis (when stress-free) along the film's normal and its twofold axis in the film's plane.", "mean_static_permittivity": {"r²SCAN+rVV10": 17.7, "r²SCAN": 18.0, "PBEsol": 18.5, "LDA": 17.7}, "static_permittivity_normal_to_the_film": {"r²SCAN+rVV10": 15.1, "r²SCAN": 15.3, "PBEsol": 15.6, "LDA": 14.9}, "static_permittivity's_principal_values": {"r²SCAN+rVV10": [14.7, 18.6, 19.8], "r²SCAN": [14.9, 19.0, 20.0], "PBEsol": [15.3, 19.4, 20.8], "LDA": [14.7, 18.5, 20.0]}, "mean_optical_permittivity": {"r²SCAN+rVV10": 4.94, "r²SCAN": 4.9, "PBEsol": 5.37, "LDA": 5.39}, "gap_eV": {"r²SCAN+rVV10": 1.74, "r²SCAN": 1.7, "PBEsol": 1.28, "LDA": 1.22, "HSE06": 2.4}, "lattice_constants_A": {"r²SCAN+rVV10": [5.144, 4.939, 5.333], "r²SCAN": [5.158, 4.951, 5.371], "PBEsol": [5.136, 4.934, 5.347], "LDA": [5.093, 4.897, 5.293]}, "what_explains_them_in_r²SCAN+rVV10": {"angles_deg": [82.1, 90.0, 90.0], "volume_per_cation_site_A3": 33.55, "density_g_per_cm3": 8.233, "by_element": {"Hf": {"coordination": 6.7, "bond_A": 2.11, "bader_charge_e": 2.71, "mean_born_charge_e": 5.24, "shift_against_O_pm_per_MV_per_cm": 0.4}, "Zr": {"coordination": 6.4, "bond_A": 2.118, "bader_charge_e": 2.6, "mean_born_charge_e": 5.14, "shift_against_O_pm_per_MV_per_cm": 0.42}, "O": {"coordination": 3.4, "bond_A": 2.114, "bader_charge_e": -1.35, "mean_born_charge_e": -2.64}}, "mean_stress_in_the_plane_GPa": -9.8, "vacancies'_and_guest_anions'_sites": [{"what": "anion vacancy", "bonded_sites": ["Zr", "Zr", "Zr", "Zr"]}], "effective_polar_frequency_per_cm": 369, "ions'_part_of_the_permittivity_33": {"linear": 10.4, "between fields of ±1 MV/cm": 10.4}}}}, "changes": {"from": "Hf0.5Zr0.5O2 with uncompensated vacancies on 1.56% of the O sites, as a (001) film at 0% biaxial strain", "the polar phase's static permittivity normal to the film": {"r²SCAN+rVV10": -0.7, "r²SCAN": -1.0, "PBEsol": -0.8, "LDA": -0.5, "methods_agree_on_the_sign": "yes"}, "the polar phase's e33, in C/m²": {"r²SCAN+rVV10": 0.59, "r²SCAN": 0.63, "PBEsol": 0.59, "LDA": 0.54, "methods_agree_on_the_sign": "yes"}, "the polar phase's d33 with its plane clamped, in pm/V": {"r²SCAN+rVV10": 1.84, "r²SCAN": 1.85, "PBEsol": 1.89, "LDA": 1.81, "methods_agree_on_the_sign": "yes"}, "the monoclinic phase's static permittivity normal to the film, with its long axis (when stress-free) along the film's normal and its twofold axis in the film's plane": {"r²SCAN+rVV10": -0.3, "r²SCAN": -0.4, "PBEsol": -0.4, "LDA": -0.3, "methods_agree_on_the_sign": "yes"}}, "r²SCAN+rVV10_structure_of_the_polar_phase": {"cell_A": [[10.289, 0.0, 0.0], [0.0, 9.878, 0.0], [-0.009, 0.018, 10.248]], "fractional_positions": {"Hf": "0.9837 0.9903 0.9998; 0.9836 0.9897 0.5003; 0.0174 0.7610 0.2509; 0.9836 0.4905 0.4988; 0.0169 0.2599 0.7504; 0.7333 0.7586 0.4999; 0.7331 0.2600 0.4997; 0.5165 0.7593 0.7497; 0.5163 0.7599 0.2503; 0.4836 0.4901 0.9992; 0.4835 0.4901 0.4998; 0.5164 0.2605 0.7495; 0.2664 0.9904 0.2501; 0.2332 0.7606 0.0007; 0.2339 0.7598 0.4997; 0.2335 0.2597 0.9991", "Zr": "0.0161 0.7589 0.7501; 0.9864 0.4900 0.0028; 0.0137 0.2598 0.2474; 0.7662 0.9908 0.7491; 0.7668 0.9898 0.2524; 0.7339 0.7582 0.0010; 0.7666 0.4901 0.7505; 0.7671 0.4919 0.2494; 0.7341 0.2590 0.9996; 0.4833 0.9901 0.0000; 0.4841 0.9901 0.5007; 0.5162 0.2593 0.2504; 0.2659 0.9904 0.7501; 0.2662 0.4909 0.7497; 0.2662 0.4914 0.2498; 0.2326 0.2590 0.4992", "O": "0.8696 0.8538 0.8759; 0.8803 0.8519 0.6240; 0.8708 0.8512 0.3761; 0.8812 0.8524 0.1252; 0.9361 0.5860 0.8132; 0.8145 0.5856 0.5632; 0.9375 0.5884 0.3169; 0.8147 0.5824 0.0643; 0.8716 0.3519 0.8788; 0.8808 0.3509 0.6236; 0.8685 0.3508 0.3693; 0.9361 0.0875 0.8170; 0.8142 0.0864 0.5635; 0.9376 0.0855 0.3178; 0.8177 0.0911 0.0720; 0.6190 0.8961 0.8748; 0.6307 0.8951 0.6250; 0.6191 0.8960 0.3756; 0.6306 0.8965 0.1254; 0.6860 0.6631 0.8157; 0.5650 0.6615 0.5671; 0.6870 0.6661 0.3158; 0.5648 0.6604 0.0689; 0.6185 0.3975 0.8746; 0.6303 0.3966 0.6245; 0.6193 0.3975 0.3759; 0.6351 0.3946 0.1246; 0.6865 0.1643 0.8137; 0.5648 0.1632 0.5669; 0.6855 0.1621 0.3190; 0.5638 0.1618 0.0663; 0.3695 0.8510 0.8747; 0.3804 0.8506 0.6248; 0.3694 0.8518 0.3745; 0.3795 0.8517 0.1254; 0.4370 0.5868 0.8170; 0.3149 0.5869 0.5646; 0.4373 0.5871 0.3165; 0.3145 0.5871 0.0638; 0.3702 0.3515 0.8747; 0.3812 0.3523 0.6244; 0.3694 0.3534 0.3746; 0.3816 0.3534 0.1233; 0.4367 0.0868 0.8142; 0.3137 0.0858 0.5644; 0.4358 0.0858 0.3149; 0.3124 0.0870 0.0658; 0.1194 0.8976 0.8763; 0.1306 0.8960 0.6241; 0.1203 0.8983 0.3753; 0.1299 0.9002 0.1253; 0.1864 0.6634 0.8183; 0.0656 0.6612 0.5650; 0.1869 0.6647 0.3161; 0.0650 0.6654 0.0691; 0.1205 0.3962 0.8738; 0.1293 0.3970 0.6241; 0.1179 0.3975 0.3742; 0.1306 0.3959 0.1243; 0.1864 0.1637 0.8159; 0.0642 0.1610 0.5686; 0.1864 0.1640 0.3128; 0.0608 0.1667 0.0608"}}, "notes_on_the_results": {"doubts": ["The methods disagree widely on the tetragonal phase's mean static permittivity: from 46.3 to 74.6."]}, "run_times": ["one phase's search with PET-MAD, and its r²SCAN+rVV10 relaxations in our DFT code, 3 runs (96 atoms): 60 to 85 s each on 4 vCPUs (AMD EPYC).", "r²SCAN+rVV10 single points in our DFT code with a vacancy on each distinct site, and relaxations with steps from PET-MAD, 3 runs (95 atoms): 2,532 to 3,809 s each on 4 vCPUs (AMD EPYC).", "one phase's r²SCAN+rVV10 relaxations in our DFT code as a clamped film, with starts and steps from PET-MAD, 3 runs (95 atoms): 226 to 1,726 s each on 8 vCPUs (AMD EPYC, Intel Xeon).", "r²SCAN+rVV10 relaxations and responses to fields and strains, for 3 phases, in our DFT code (95 atoms): 3,696 s on 16 vCPUs (AMD EPYC).", "the phases relaxed again in r²SCAN, in our DFT code, with steps from PET-MAD (95 atoms): 718 s on 8 vCPUs (Intel Xeon).", "r²SCAN relaxations and responses to fields and strains, for 3 phases, in our DFT code (95 atoms): 2,358 s on 16 vCPUs (Intel Xeon).", "the phases relaxed again in PBEsol, in our DFT code, with steps from PET-MAD (95 atoms): 248 s on 8 vCPUs (AMD EPYC).", "PBEsol relaxations and responses to fields and strains, for 3 phases, in our DFT code (95 atoms): 2,141 s on 16 vCPUs (AMD EPYC).", "the phases relaxed again in LDA, in our DFT code, with steps from PET-MAD (95 atoms): 554 s on 8 vCPUs (Intel Xeon).", "LDA relaxations and responses to fields and strains, for 3 phases, in our DFT code (95 atoms): 1,213 s on 16 vCPUs (AMD EPYC).", "HSE06 single points in our DFT code, with a search for lower electronic states (95 atoms): 1,719 s on 16 vCPUs (Intel Xeon)."]}